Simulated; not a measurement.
{"formula": "SrAg4In2Al", "space_group": "R-3m", "property": "optical response and colour of a metal", "method": {"name": "r²SCAN", "program": "dft", "known_error": "In our tests on 21 metals, its reflectance near 633 nm missed the measured one by 4 percentage points in the median, but by 19 to 28 in copper, TiN and AuAl₂, and in an earlier test by 38 in VN."}, "notes": ["The spectrum is that of independent particles, without local fields or spin–orbit coupling. The free electrons' damping isn't calculated, but taken as 0.1 eV. The transitions between bands are smeared by 0.1 eV, and their lifetimes, which would smooth peaks and dips, are left out.", "A reflectance is a flat surface's at normal incidence, and the colour is that of its mirror reflection in daylight. They and ε are means over polarisations. The film is free-standing and has that mean ε, and the sunlight is AM1.5G. The sphere is far smaller than the wavelength, and a value for a range is a mean over photon energy.", "r²SCAN puts the filled d bands of Ag too high, so any transitions from them begin too low, in a true metal by some tenths of an eV.", "The lowest plasmon is taken as the first energy at which ε₁ rises through zero with an ε₂ under 2, or under 5 if that zero is sharp. The strongest peak of energy loss can lie far higher. Over 8 eV ε₁ often grazes zero, so the plasmon can be many eV wide, and another zero could have counted. Its energy hasn't been tested against measurement."], "values": {"unscreened_plasma_energy_of_free_electrons_eV": 5.51, "least_unscreened_plasma_energy_over_polarisations_eV": 2.72, "polarisation_of_plasmon_and_onset": "across c", "lowest_plasmon_eV": 9.64, "interband_onset_eV": null, "reflectance_percent": {"450 nm": 68, "550 nm": 65, "633 nm": 68, "650 nm": 69}, "permittivity_at_633_nm": {"ε1": -13, "ε2": 22}, "interband_ε2": {"0.5 eV": 46, "0.75 eV": 35, "1 eV": 33, "1.25 eV": 32, "1.5 eV": 27, "2 eV": 20, "3 eV": 8.9, "5 eV": 2.5}, "plasmonic_quality_−ε1/ε2_at_633_nm": 0.62, "colour_CIELAB": {"L*": 85, "a*": 2, "b*": -1, "C*": 2}, "sunlight_absorbed_by_an_opaque_piece_percent": 30, "daylight_through_a_10_nm_film_percent": 22, "width_of_hyperbolic_range_eV": 0.31, "absorption_of_a_small_sphere_in_water_um2_per_um3": {"400 to 700 nm": 15, "700 to 1350 nm": 3.7}, "mean_interband_ε2_from_800_to_2500_nm": 33}, "structure": {"cell": {"a": 4.666, "c": 28.414}, "sites": [["Sr", "3a", 0, 0, 0], ["Ag", "6c", 0, 0, 0.141], ["Ag", "6c", 0, 0, 0.408], ["In", "6c", 0, 0, 0.2472], ["Al", "3b", 0, 0, 0.5]], "relaxed_in": "r²SCAN", "starting_structure": "a calculated one from the Alexandria database"}, "ground_state": {"method": "r²SCAN", "program": "dft", "energy_above_hull_meV_per_atom": 122, "magnetic_order": "none"}, "notes_on_the_results": {"notes": ["The free electrons' plasma energy is 5.51 eV (6.5 across c and 2.7 along c). The plasmon is given for light polarised across c, where the crystal conducts best. With the transitions between bands, the lowest plasmon lies at 9.64 eV, where that polarisation's ε₁ rises through zero and ε₂, with the free electrons' part, is 1.2. By axis, the lowest plasmons are: none under 8 eV across c and 7.39 eV (a zero at 0.38 eV is too damped) along c.", "For light polarised across c, the ε₂ of the transitions between bands is already over 1 at 0.3 eV, the lowest energy that is looked at, so no onset is given. A clear window, in which it stays under 1 just above the plasmon, is looked for only where the plasmon lies under 5 eV.", "At 633 nm, depending on the polarisation, it reflects 66% across c and 72% along c, a contrast of 6 points.", "Between 0.5 and 5 eV, a small sphere of it in water absorbs with its most prominent peak at 4.55 eV, where its cross-section for each volume is 195 μm² per μm³ and ε is −3.1 + 2.2i for the polarisation that absorbs most. The sphere's plasmon needs ε₁ near −3.5 and a small ε₂.", "From 0.61 eV to 0.92 eV the crystal is hyperbolic: ε₁ is negative for one polarisation and positive for another, and in both larger in size than ε₂. The loss matters least at 0.76 eV, where ε is −70 + 49i across c and 35 + 26i along c. Its lower end is set by the positive ε₁, and just beyond it ε is 24 + 24i along c. Its upper end is set by the positive ε₁, and just beyond it ε is 38 + 39i along c."]}, "run_times": {"this_property": ["r²SCAN single point with independent-particle optics (8 atoms, 392 k-points, 115 bands, k·p interpolation between the k-points): 1.9 min on 4 vCPUs (Intel Xeon)."]}}